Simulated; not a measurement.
{"formula": "SrCu2Ge2", "space_group": "I4/mmm", "property": "optical response and colour of a metal", "method": {"name": "r²SCAN", "program": "dft", "known_error": "In our tests on 21 metals, its reflectance near 633 nm missed the measured one by 4 percentage points in the median, but by 19 to 28 in copper, TiN and AuAl₂, and in an earlier test by 38 in VN."}, "notes": ["The spectrum is that of independent particles, without local fields or spin–orbit coupling. The free electrons' damping isn't calculated, but taken as 0.1 eV. The transitions between bands are smeared by 0.1 eV, and their lifetimes, which would smooth peaks and dips, are left out.", "A reflectance is a flat surface's at normal incidence, and the colour is that of its mirror reflection in daylight. They and ε are means over polarisations. The film is free-standing and has that mean ε, and the sunlight is AM1.5G. The sphere is far smaller than the wavelength, and a value for a range is a mean over photon energy. The dip is the lowest clear local minimum from 390 to 750 nm, and its place is only rough.", "r²SCAN puts the filled d bands of Cu too high, so any transitions from them begin too low, in a true metal by some tenths of an eV.", "The lowest plasmon is taken as the first energy at which ε₁ rises through zero with an ε₂ under 2, or under 5 if that zero is sharp. The strongest peak of energy loss can lie far higher. Over 8 eV ε₁ often grazes zero, so the plasmon can be many eV wide, and another zero could have counted. Its energy hasn't been tested against measurement."], "structure": {"cell": {"a": 4.251, "c": 10.199}, "sites": [["Sr", "2a", 0, 0, 0], ["Cu", "4d", 0, 0.5, 0.25], ["Ge", "4e", 0, 0, 0.3729]], "relaxed_in": "r²SCAN", "starting_structure": "a calculated one from the Materials Project"}, "values": {"unscreened_plasma_energy_of_free_electrons_eV": 5.83, "least_unscreened_plasma_energy_over_polarisations_eV": 5.34, "polarisation_of_plasmon_and_onset": "along c", "lowest_plasmon_eV": 13.86, "interband_onset_eV": null, "reflectance_percent": {"450 nm": 43, "550 nm": 39, "633 nm": 34, "650 nm": 33}, "permittivity_at_633_nm": {"ε1": 3.2, "ε2": 8.5}, "dip_in_reflectance": {"wavelength_nm": 660, "reflectance_percent": 33}, "interband_ε2": {"0.5 eV": 22, "0.75 eV": 13, "1 eV": 10, "1.25 eV": 8.2, "1.5 eV": 7.1, "2 eV": 8.7, "3 eV": 14, "5 eV": 8.3}, "colour_CIELAB": {"L*": 68, "a*": -2, "b*": -6, "C*": 6}, "sunlight_absorbed_by_an_opaque_piece_percent": 44, "daylight_through_a_10_nm_film_percent": 39, "width_of_hyperbolic_range_eV": 0.0, "absorption_of_a_small_sphere_in_water_um2_per_um3": {"400 to 700 nm": 17, "700 to 1350 nm": 12}, "mean_interband_ε2_from_800_to_2500_nm": 11}, "ground_state": {"method": "r²SCAN", "program": "dft", "energy_above_hull_meV_per_atom": 0, "magnetic_order": "none"}, "notes_on_the_results": {"notes": ["The free electrons' plasma energy is 5.83 eV (5.3 across c and 6.7 along c). The plasmon is given for light polarised along c, where the crystal conducts best. That polarisation's ε₁ first rises through zero at 1.87 eV, but with an ε₂ of 7.0 that is too damped to count as a plasmon. The lowest zero that is sharp, or has little loss, is the plasmon at 13.86 eV.", "Up to 8 eV, the mean ε₂ of the transitions between bands has local peaks of 15 at 3.0 eV and 10 at 3.9 eV. For light polarised along c, the ε₂ of the transitions between bands is already over 1 at 0.3 eV, the lowest energy that is looked at, so no onset is given. A clear window, in which it stays under 1 just above the plasmon, is looked for only where the plasmon lies under 5 eV.", "At 633 nm, depending on the polarisation, it reflects 33% across c and 37% along c, a contrast of 4 points.", "Between 0.5 and 5 eV, a small sphere of it in water absorbs with its most prominent peak at 1.75 eV, where its cross-section for each volume is 23 μm² per μm³ and ε is −4.1 + 6.2i for the polarisation that absorbs most. By 5 eV that cross-section has risen further, to 61. The sphere's plasmon needs ε₁ near −3.5 and a small ε₂.", "From 2.29 eV to 3.12 eV, ε₁ is negative for one polarisation and positive for another, and that is the widest of several such stretches. But to count as hyperbolic it has to be larger in size than ε₂ in both, and no such range is 0.05 eV wide. Within that stretch it comes nearest at 2.94 eV, where ε is 5.3 + 16i across c and −3.7 + 12i along c."]}, "run_times": {"this_property": ["r²SCAN single point with independent-particle optics (5 atoms, 600 k-points, 33 empty bands): 5.6 min on 4 vCPUs (AMD EPYC)."]}}